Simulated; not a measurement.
{"formula": "SiO2", "space_group": "I-42d", "property": "point defect", "of": {"defect": "interstitial Li"}, "method": {"name": "HSE06 supercell at one k-point, with the atoms held where r²SCAN left them after a search in PBEsol, and corrected for its size", "program": "VASP 6.6.1, with our DFT code for the band gap and the permittivities, and pydefect 0.10.1 for the correction", "known_error": "This sort of defect wasn't checked systematically, but donors' levels deeper than 0.1 eV were 0.3 eV from measured ones on average, and anion vacancies' 0.5 eV."}, "notes": ["Charges from +1 to −1 were calculated, in a supercell of 48 atoms whose images lie 9.9 Å apart. There, at one mean-value k-point, away from Γ, VASP relaxed seven defect structures with PBEsol, and then, with r²SCAN, the best at each charge that the defect held. A relaxation stops, often at its first step in the second functional, once it is predicted to gain under 4 meV more in the first or 8 meV in the second, and that gain is counted. One that runs out of steps may have up to 50 meV left. The size correction (after Kumagai and Oba) uses a static permittivity of 3.7 to 3.9 by axis.", "Only the nearest neighbours are listed, so longer bonds may be left out.", "The remaining notes are on the crystal's structure and ground state.", "A real form can lie above another if it is made at high pressure or temperature. DFT can also misrank two forms, as r²SCAN puts rutile above anatase, and hcp Co above bcc.", "The gap in r²SCAN is typically 20 to 30% too narrow, by our tests."], "caution": "Some of these results are doubtful; see the notes after them.", "values": {"host_band_gap_eV": 7.71, "stable_charges": [1, 0], "further_charges_may_be_stable": true, "transition_levels": [{"charges": "+1/0", "above_valence_band_eV": null, "below_conduction_band_eV": null}]}, "structure": {"cell": {"a": 4.951, "c": 7.315}, "sites": [["Si", "4a", 0, 0, 0], ["O", "8d", 0.0972, 0.25, 0.125]], "relaxed_in": "r²SCAN", "starting_structure": "a calculated one from the Materials Project"}, "ground_state": {"method": "r²SCAN", "program": "our DFT code", "energy_above_hull_meV_per_atom": 6, "magnetic_order": "none"}, "notes_on_the_results": {"notes": ["VASP then ran HSE06 on two of the defect's structures and on the perfect cell, with the atoms held. Those are the states that were stable in r²SCAN or might become so, and the hybrid hasn't tested any other charge. The valence-band top is the perfect cell's highest level, moved by r²SCAN's step from its k-point to the true top, and the gap of 7.7 eV is HSE06's by our DFT code.", "As the Fermi level rises through the gap, the defect's charge goes from +1 to 0. (+1/0) isn't settled: at a charge of 0, the study in r²SCAN, with self-interaction taken out, traps its electron, and the hybrid binds it less than that study does, and by under 0.6 eV if at all, on a structure from that study. It isn't known whether the defect can turn negative.", "Counting from the valence-band top, the study from r²SCAN's energies, in the same gap, has (+1/0) at 6.07 eV. That study's energy at a charge of 0 isn't plain r²SCAN's, whose self-interaction tends to spread a carrier. The trapped electron's energy is taken from its orbital, as calculated in the same structure without that carrier. Not all of that study's levels are settled.", "At a charge of +1, it has 4 O at 2.16 to 2.49 Å.", "With self-interaction taken out, the study in r²SCAN traps an electron 1.64 eV from the conduction-band bottom, at a charge of 0. Methods can differ by half an eV or more on such a carrier, even on one structure.", "These further numbers aren't settled. A state at a charge of 0 isn't counted, since a carrier is bound less than in r²SCAN with its self-interaction taken out. If it is counted, then by HSE06's own states, at +1 and 0, (+1/0) lies 0.45 eV below the conduction-band bottom.", "No starting structure put a second electron into the first one's distortion, so a state with two may lie lower than any here, which would deepen its level or add one.", "HSE06 often makes so wide a gap too narrow, by a few tenths of an eV or, in the widest, by over 2 eV, so levels may lie further from one edge or both than is given, and one just inside the true gap may be missed.", "The remaining notes are on the crystal's structure and ground state.", "The crystal lies 6 meV per atom above another structure of this formula, a measured one (COD 9005017) in space group P3_221."]}, "run_times": {"this_property": ["Our DFT code, r²SCAN single point (6 atoms, 5×5×5 k-mesh): 5 s on 4 vCPUs (AMD EPYC).", "Our DFT code, HSE06 single point (6 atoms, 75 k-points): 6 s on 16 vCPUs (AMD EPYC).", "Our DFT code, r²SCAN single point with band energies (6 atoms, 6×6×6 k-mesh, bands at 4 k-points): 5 s on 4 vCPUs (AMD EPYC).", "Our DFT code, r²SCAN DFPT Γ-point phonons, permittivity and Born charges with their ground state (6 atoms, 5×5×5 k-mesh, further k-points of its own for the field's response): 15 s on 4 vCPUs (AMD EPYC).", "pydefect, finite-size charge corrections, 15 runs: 2 to 3 s each on 4 vCPUs (AMD EPYC), summing to 32 s.", "Its runs, timed or not, include those on the perfect crystal, and the semilocal search for the defect's structures."]}}